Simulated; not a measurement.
{"formula": "NaIO4", "space_group": "I4_1/a", "property": "the electronic and static permittivities, Born charges and optical vibrations at Γ", "method": {"name": "the dielectric response, starting from the crystal as relaxed in r²SCANh", "program": "our DFT code", "run_in": "r²SCANh", "as_run": ["Our DFT code calculated the response to a field and the vibrations at Γ by perturbation theory in r²SCANh, for the relaxed crystal. The force constants come from a coarser k-mesh than usual, and are corrected by the change that r²SCAN shows between the two."], "by_quantity": ["birefringence: r²SCANh, of the electrons alone, at long wavelengths; in size", "refractive index: r²SCANh, of the electrons alone, at long wavelengths"], "in_general": "Perturbation theory gives the electronic permittivity and, except in most magnets, the Born charges. Where it can't take the ground state's functional, another stands in. Harmonic vibrations give the ions' part. Against measurements, r²SCAN's electronic permittivity was typically 5% off (HSE06's 2%), at worst 31% high or 66% low, and the top frequency 3%. Across 120 crystals, r²SCAN's static permittivity was typically 4% off below 20, and 21% above. Our DFT code gives the electrons' response and force constants. A repeat uses VASP. Our own scripts take slopes where runs give only forces or Berry phases, impose symmetry and sum rules, find the modes, and apply Gonze and Lee's formulas."}, "notes": ["Our DFT code calculated the response to a field and the vibrations at Γ by perturbation theory in r²SCANh, for the relaxed crystal. The force constants come from a coarser k-mesh than usual, and are corrected by the change that r²SCAN shows between the two."], "structure": {"origin_choice": 2, "cell": {"a": 5.306, "c": 11.785}, "sites": [["Na", "4a", 0, 0.25, 0.125], ["I", "4b", 0, 0.25, 0.625], ["O", "16f", 0.1521, 0.0149, 0.7065]], "relaxed_in": "r²SCANh", "starting_structure": "a measured one from the Crystallography Open Database"}, "values": {"electronic_permittivity": 2.85, "static_permittivity": 7.9, "refractive_index": 1.688, "birefringence": 0.042, "lowest_optical_vibration_at_Γ_in_cm⁻¹": 99, "highest_vibration_at_Γ_without_the_longitudinal_shift_in_cm⁻¹": 870, "highest_vibration_at_Γ_with_the_longitudinal_shift_in_cm⁻¹": 896}, "notes_on_the_results": {"notes": ["Electronic permittivity ε∞, with the ions held: 2.80 in the plane of a and b and 2.95 along c, with a mean of 2.85. Well below the gap and above the vibrations, the mean gives a refractive index of 1.688, and the birefringence is 0.042, with the higher index for a field along c.", "Born charges in e, as means over directions: Na +1.28, I +3.78 (principal values +3.46, +3.46 and +4.41), O −1.26 (principal values −1.69, −1.11 and −0.99).", "Static permittivity, with the ions free and the cell held: 7.72 in the plane of a and b and 8.27 along c, with a mean of 7.90. Of the 5.05 that the ions add to the mean, 1.77 comes from the vibration at 128 cm⁻¹ (kinetic energy 83% O and 17% Na), 1.01 from that at 231 cm⁻¹ (85% O and 14% I) and 0.80 from that at 158 cm⁻¹ (72% Na and 21% O). The lowest vibration that adds 0.1 or more is at 121 cm⁻¹ (88% Na), and adds 0.59. The polar vibrations' mean frequency, weighted by what each adds and taken over inverse squares, is 157 cm⁻¹.", "Optical vibrations at Γ, without the longitudinal shift, run from 99 to 870 cm⁻¹, and number 33. The lowest one's kinetic energy is 68% I, 17% O and 15% Na, and the highest one's 84% O and 16% I. With the field that a long polar wave brings, the highest frequency in any direction is 896 cm⁻¹."]}, "run_times": {"this_calculation": ["Our DFT code, r²SCANh DFPT Γ-point phonons with their ground state (12 atoms, 32 k-points): 5.3 min on 16 vCPUs (AMD EPYC).", "Our DFT code, r²SCAN DFPT Γ-point phonons with their ground state, 2 runs (12 atoms): 35 s (32 k-points) and 87 s (5×5×5 k-mesh) on 16 vCPUs (AMD EPYC).", "Our DFT code, r²SCANh single point (12 atoms, 32 k-points): 24 s on 16 vCPUs (AMD EPYC).", "Our DFT code, r²SCANh DFPT permittivity and Born charges with their ground state (12 atoms, 32 k-points): 2.1 min on 16 vCPUs (AMD EPYC).", "Together these used 2.6 vCPU-hours."]}}